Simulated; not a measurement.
{"formula": "ZnAuTe2", "space_group": "I-42d", "property": "optical response and colour of a metal", "method": {"name": "r²SCAN+rVV10", "program": "dft", "known_error": "In our tests on 21 metals, its reflectance near 633 nm missed the measured one by 4 percentage points in the median, but by 19 to 28 in copper, TiN and AuAl₂, and in an earlier test by 38 in VN."}, "notes": ["The spectrum is that of independent particles, without local fields or spin–orbit coupling. The free electrons' damping isn't calculated, but taken as 0.1 eV. The transitions between bands are smeared by 0.1 eV, and their lifetimes, which would smooth peaks and dips, are left out.", "A reflectance is a flat surface's at normal incidence, and the colour is that of its mirror reflection in daylight. They and ε are means over polarisations. The film is free-standing and has that mean ε, and the sunlight is AM1.5G. The sphere is far smaller than the wavelength, and a value for a range is a mean over photon energy. The dip is the lowest clear local minimum from 390 to 750 nm, and its place is only rough.", "r²SCAN+rVV10 puts the filled d bands of Au too high, so any transitions from them begin too low, in a true metal by some tenths of an eV.", "The lowest plasmon is taken as the first energy at which ε₁ rises through zero with an ε₂ under 2, or under 5 if that zero is sharp. The strongest peak of energy loss can lie far higher."], "values": {"unscreened_plasma_energy_of_free_electrons_eV": 3.58, "least_unscreened_plasma_energy_over_polarisations_eV": 3.49, "polarisation_of_plasmon_and_onset": "none, as they are those of the mean ε", "lowest_plasmon_eV": 1.87, "interband_onset_eV": null, "width_of_clear_window_above_plasmon_eV": 0.0, "reflectance_percent": {"450 nm": 24, "550 nm": 12, "633 nm": 7, "650 nm": 12}, "permittivity_at_633_nm": {"ε1": 1.0, "ε2": 1.3}, "dip_in_reflectance": {"wavelength_nm": 620, "reflectance_percent": 5}, "interband_ε2": {"0.5 eV": 13, "0.75 eV": 22, "1 eV": 17, "1.25 eV": 7.0, "1.5 eV": 3.9, "2 eV": 1.0, "3 eV": 3.9, "5 eV": 8.9}, "colour_CIELAB": {"L*": 42, "a*": -6, "b*": -23, "C*": 24}, "sunlight_absorbed_by_an_opaque_piece_percent": 57, "daylight_through_a_10_nm_film_percent": 84, "width_of_hyperbolic_range_eV": 0.0, "absorption_of_a_small_sphere_in_water_um2_per_um3": {"400 to 700 nm": 10, "700 to 1350 nm": 24}, "mean_interband_ε2_from_800_to_2500_nm": 13}, "structure": {"cell": {"a": 6.163, "c": 12.099}, "sites": [["Zn", "4a", 0, 0, 0], ["Au", "4b", 0, 0, 0.5], ["Te", "8d", 0.241, 0.25, 0.125]], "relaxed_in": "r²SCAN+rVV10", "starting_structure": "a calculated one from the Alexandria database"}, "ground_state": {"method": "r²SCAN+rVV10", "program": "dft", "energy_above_hull_meV_per_atom": 132, "magnetic_order": "none"}, "notes_on_the_results": {"notes": ["The free electrons' plasma energy is 3.58 eV (3.5 across c and 3.7 along c). With the transitions between bands, the lowest plasmon lies at 1.87 eV, where the mean ε₁ rises through zero and ε₂, with the free electrons' part, is 1.6. By axis, the lowest plasmons are: 1.88 eV across c and 1.86 eV along c.", "Up to 8 eV, the mean ε₂ of the transitions between bands has local peaks of 22 at 0.8 eV and 13 at 4.6 eV. It is already over 1 at 0.3 eV, the lowest energy that is looked at, so no onset is given. But it falls under 1 higher up. Counting only energies below 5 eV, it stays there longest from 2.02 eV, and that stretch ends at 2.31 eV. It is over 1 at the plasmon, so no clear window, in which it would stay under 1, opens there.", "Between 0.5 and 5 eV, a small sphere of it in water absorbs with its most prominent peak at 1.66 eV, where its cross-section for each volume is 56 μm² per μm³ and ε is −2.6 + 2.7i. The sphere's plasmon needs ε₁ near −3.5 and a small ε₂.", "From 5.67 eV to 5.97 eV, ε₁ is negative for one polarisation and positive for another, and that is the widest of several such stretches. But to count as hyperbolic it has to be larger in size than ε₂ in both, and no such range is 0.05 eV wide. Within that stretch it comes nearest at 5.83 eV, where ε is −0.72 + 8.4i across c and 0.82 + 9.3i along c."]}, "run_times": {"this_property": ["r²SCAN+rVV10 single point with independent-particle optics (8 atoms, 245 k-points, 127 bands, k·p interpolation between the k-points): 97 s on 4 vCPUs (Intel Xeon)."]}}